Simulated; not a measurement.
{"formula": "ScPdAuSn", "space_group": "F-43m", "property": "Bader charges", "method": {"name": "r²SCAN, with Bader's analysis of the density", "program": "our DFT code", "known_error": "In our tests on over 100 crystals, our DFT code's and VASP's mean charges of an element differed by 0.01 e in the median, and by about 0.3 e at most, in perchlorates, where our DFT code's match a calculation with all the electrons."}, "notes": ["A Bader charge is not an oxidation state: in a salt it's usually smaller, and in an alloy it also counts how the atoms share the space.", "Our own script averages the atoms' charges, and gives any maximum of the density on a bond between two like atoms of a non-metal or metalloid to those atoms.", "Electrons between the atoms, as in an electride, count as an atom's unless the density has a maximum there.", "The values leave out spin–orbit coupling."], "structure": {"cell": {"a": 6.656}, "sites": [["Sc", "4a", 0, 0, 0], ["Pd", "4c", 0.25, 0.25, 0.25], ["Au", "4d", 0.75, 0.75, 0.75], ["Sn", "4b", 0.5, 0.5, 0.5]], "relaxed_in": "r²SCAN", "starting_structure": "a calculated one from the Alexandria database"}, "values": {"mean_charges_e": {"Sc": 1.63, "Pd": -0.85, "Au": -1.1, "Sn": 0.32}, "mean_basin_volumes_Å3": {"Sc": 10.8, "Pd": 20.5, "Au": 23.1, "Sn": 19.4}}, "ground_state": {"method": "r²SCAN", "program": "our DFT code", "energy_above_hull_meV_per_atom": 92, "magnetic_order": "none"}, "run_times": {"this_property": ["Our DFT code, r²SCAN single point with Bader charges (4 atoms, 14×14×14 k-mesh): 13 s on 4 vCPUs (AMD EPYC)."]}}